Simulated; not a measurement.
{"material": "amorphous Si₁₁S₅₀Te₃₉", "nominal_atomic_percent": {"S": 50.0, "Si": 11.0, "Te": 39.0}, "how_its_cells_were_made": "A learned potential (a NEP) cooled 6 melts of about 100 atoms (starting temperature 1200 K) at 0.7 K/ps, under 0.3 GPa, and another, PET-MAD, annealed them. VASP, in r²SCAN+rVV10 without spin, then relaxed each glass's atoms and volume at 0 K. The melts were cooled under a load, which was chosen to bring six trial glasses near their measured densities. So fast a quench leaves more disorder than a real glass has, and the composition may really crystallise or unmix.", "cell": "Number 5 of 5. One cell's values scatter about the glass's.", "atoms_in_the_cell": {"S": 50, "Si": 11, "Te": 39}, "structure": {"method": "A learned potential's quench, last relaxed in r²SCAN+rVV10 by our DFT code.", "cubic_cell_side_angstrom": 14.503, "positions_angstrom": {"S": [[5.32, 2.59, 11.12], [5.23, 3.86, 5.71], [3.83, 9.11, 3.74], [4.52, 0.9, 10.39], [14.23, 12.32, 8.38], [0.36, 8.45, 11.51], [9.05, 1.64, 0.04], [0.81, 10.39, 3.03], [7.02, 9.59, 4.26], [5.19, 7.58, 6.63], [5.88, 6.36, 3.38], [12.35, 6.08, 12.32], [4.45, 9.42, 7.22], [11.69, 10.6, 6.88], [3.44, 4.47, 4.94], [9.89, 3.42, 2.86], [1.92, 13.35, 5.62], [5.5, 5.13, 12.98], [10.25, 6.04, 11.94], [0.95, 6.68, 1.41], [8.57, 5.26, 0.54], [5.08, 12.5, 4.35], [5.43, 13.36, 7.86], [3.33, 13.13, 13.1], [2.08, 4.84, 12.34], [6.46, 2.71, 1.71], [2.14, 9.97, 14.27], [4.09, 5.8, 9.68], [11.95, 6.04, 1.57], [0.45, 1.4, 2.95], [13.42, 9.88, 14.42], [8.72, 6.25, 8.27], [3.43, 2.18, 13.8], [14.31, 6.67, 6.4], [5.01, 0.68, 7.12], [1.62, 7.11, 7.2], [0.43, 11.84, 11.85], [0.59, 12.9, 0.85], [7.49, 13.88, 2.19], [3.1, 3.94, 2.94], [3.98, 0.02, 1.88], [3.81, 7.89, 12.5], [11.14, 0.01, 8.46], [0.37, 0.53, 12.61], [5.41, 11.2, 1.39], [9.28, 2.09, 11.02], [9.37, 6.76, 3.71], [6.68, 10.45, 11.99], [0.25, 2.05, 4.94], [6.15, 0.17, 13.57]], "Si": [[0.57, 10.76, 0.98], [1.2, 13.19, 13.32], [0.47, 9.99, 12.94], [4.12, 0.23, 14.25], [3.88, 5.89, 11.81], [8.47, 3.28, 1.28], [9.97, 5.46, 2.18], [7.18, 0.93, 0.77], [5.52, 8.08, 4.56], [5.33, 10.59, 3.44], [5.49, 13.11, 2.35]], "Te": [[3.22, 5.86, 1.46], [13.35, 9.78, 8.51], [11.73, 13.51, 13.7], [9.68, 7.65, 10.11], [12.67, 1.58, 2.21], [14.14, 12.92, 6.07], [10.32, 0.31, 4.86], [10.79, 8.76, 5.61], [6.08, 4.21, 9.41], [11.91, 1.71, 6.82], [8.23, 13.49, 6.0], [1.87, 3.35, 8.33], [12.66, 6.93, 8.22], [10.52, 10.97, 11.1], [12.48, 4.57, 14.21], [0.87, 5.24, 10.24], [9.15, 12.06, 8.88], [11.57, 13.47, 1.96], [9.68, 8.65, 14.21], [2.62, 8.84, 10.56], [9.23, 12.51, 12.96], [10.13, 4.24, 7.72], [13.19, 3.49, 10.71], [7.14, 6.3, 11.54], [1.13, 1.88, 14.47], [0.33, 7.97, 3.32], [6.45, 13.89, 10.05], [7.49, 5.33, 4.85], [11.53, 9.89, 3.18], [11.34, 0.73, 10.72], [9.52, 10.75, 1.55], [7.95, 9.72, 8.11], [5.66, 9.82, 9.72], [7.01, 8.55, 13.45], [1.57, 9.57, 7.5], [2.37, 1.3, 5.78], [8.46, 2.2, 8.75], [14.36, 1.58, 9.02], [6.82, 1.4, 5.52]]}}, "density": {"method": "The volume that VASP's r²SCAN+rVV10 gave after the learned potential's quench.", "known_error": "It was about 4% under the measured density in 32 chalcogenide glasses and films.", "g_per_cm3": 3.75}, "thermal_conductivity": {"method": "Calculated by the harmonic theory of Allen and Feldman, in r²SCAN+rVV10 without spin, by our plane-wave PAW DFT code. That relaxed the cell's atoms again at its volume, to 0.003 eV/Å, and found its force constants by perturbation theory, at 300 eV and Γ. They were interpolated to 4×4×4 wavevectors, with the long-ranged forces of the Born charges. A mode's diffusivity sums its couplings to the others by the heat flux, and we gave that sum's delta function a Gaussian's standard deviation of 0.47 meV, which is four spacings of the lower half of the modes. The modes have Bose–Einstein statistics, and the structure is frozen at every temperature. Anharmonicity, the long free paths of sound waves, any electrons' heat and a film's interfaces are left out.", "known_error": "It usually reads low, and it failed its check on changes. For about 35 chalcogenide glasses and films at room temperature, it gave a median of about 0.75 of the measured value, and 0.6 to 1.15 for eight in ten. Most bulk selenides read about 0.7, as did Ge₂Sb₂Te₅, the best-measured film, while one laboratory's films and two Te-rich glasses mostly read high. It followed the changes among bulk Ge–Ga–Se glasses, but among like tellurides it did worse than assuming none. Other temperatures are unchecked, and many such glasses soften or crystallise below 600 K.", "cautions": ["Some of these results are doubtful; see the notes after them."], "at_300_k_w_per_m_k": 0.132, "along_x_y_and_z_at_300_k_w_per_m_k": [0.132, 0.14, 0.125], "by_temperature_w_per_m_k": {"100 K": 0.119, "150 K": 0.126, "200 K": 0.129, "250 K": 0.131, "300 K": 0.132, "400 K": 0.133, "500 K": 0.134, "600 K": 0.134}, "notes_on_the_results": {"cautions": ["In this cell, some interpolated modes away from Γ are imaginary, and are left out."]}}, "dielectric_response": {"method": "Perturbation theory in r²SCAN+rVV10 by our DFT code, on one shifted k-point, with the ions' part from the harmonic modes at Γ. One soft mode can dominate that part in a cell.", "known_error": "These weren't checked against measurements, and defect levels in a quenched cell's gap can inflate them. In 99 chalcogenide cells the electronic constant was a median 6% above that of a method in VASP, and the static one 9%. In this cell, the program warned that the k-points may be too few for this response.", "electronic_dielectric_constant": 9.24, "static_dielectric_constant": 18.1, "mean_born_charges_e": {"S": -1.2, "Si": 2.64, "Te": 0.79}}, "notes_on_the_results": {"remarks": ["One melt gave no relaxation. The relaxation stalled."]}, "run_times": ["r²SCAN+rVV10 relaxation, perturbation theory with a field and Allen–Feldman sums in our DFT code (100 atoms): 774 s on 16 vCPUs (AMD EPYC)."]}